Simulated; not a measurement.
{"formula": "Rb8Ga5H15", "space_group": "Fd-3", "property": "lattice thermal conductivity", "of": {"temperature_K": 600}, "method": {"name": "the phonons' Boltzmann equation with three-phonon, four-phonon and isotope scattering, and wave-like tunnelling between branches, on forces from r²SCAN", "program": "The DFT code, phono3py 4.13 and FourPhonon 1.3, with our own scripts for the force constants", "known_error": "In our tests near 300 K, some in PBEsol, crystals that were too anharmonic for this method or had imaginary modes came out at 0.3 to 4 times the measured value."}, "notes": ["An element's sites are numbered in the order in which the structure lists them.", "Wavevectors q are in the reciprocal axes of the conventional cell.", "The remaining notes are on the crystal's structure and ground state.", "The gap in r²SCAN is typically 20 to 30% too narrow, by our tests."], "caution": "Some of these results are doubtful; see the notes after them.", "values": {"conductivity_W_per_m_K": null}, "structure": {"origin_choice": 2, "cell": {"a": 16.66}, "sites": [["Rb", "16c", 0, 0, 0], ["Rb", "48f", 0.4514, 0.125, 0.125], ["Ga", "8a", 0.125, 0.125, 0.125], ["Ga", "32e", 0.2101, 0.2101, 0.2101], ["H", "8b", 0.625, 0.625, 0.625], ["H", "16d", 0.5, 0.5, 0.5], ["H", "96g", 0.0286, 0.0688, 0.3031]], "relaxed_in": "r²SCAN", "starting_structure": "a measured one, of the deuterated compound, from the Crystallography Open Database"}, "ground_state": {"method": "r²SCAN", "program": "dft", "energy_above_hull_meV_per_atom": 9, "magnetic_order": "none"}, "notes_on_the_results": {"notes": ["The conductivity isn't settled, since in displacements as large as thermal motion's at 600 K the cubic forces are 33.8% of the harmonic ones, and we trust force constants of the lattice at rest only up to 30%. The fitted force constants give no imaginary phonon.", "Its phonons' widths are on average 91.4% of their frequencies, counting none as over 100%, where we trust this perturbation theory only up to 8%. Without four-phonon scattering, whose calculated rates are unsure once they are so high, the mean width would be 34.8%. The solution itself came to 0.71 W/(m K), as a mean over directions. That and the figures below may be far off, and count as no values. In our tests, crystals that were too anharmonic mostly came out at 0.4 to 0.9 times their measured conductivities, but CuI at 4 times. The force constants were fitted to the forces in 26 randomly displaced supercells, with Born charges found by perturbation theory with r²SCAN.", "The heat capacity is 1.69 MJ/(m³ K). In displacements as large as classical thermal motion's, the cubic forces are 34% of the harmonic ones. The strongest bonds set that figure, which says little of a loosely held atom. Over all the modes, most of which carry little heat, the phonons' widths are on average 91.4% of their frequencies, and would be 34.8% without four-phonon scattering. Four-phonon collisions make 64% of the scattering of those that carry the heat.", "Half of the heat is carried by phonons below 511 cm⁻¹, and nine tenths below 678, in a spectrum that reaches 1672 and whose widest gap runs from 820 to 1595. Half is carried by free paths of over 0.04 nm, in modes that hold 1.6% of the heat capacity. Half is carried by phonons that are faster than 1.6 km/s, and half by those that live longer than 0.03 ps. These medians follow whichever modes still carry the heat, so more scattering can raise them.", "By frequency, in steps of 100 cm⁻¹ from zero, the shares of the heat are 42, 0, 0, 0, 6, 19, 27 and 6%, with 1% above 800. By branch, counted from the lowest at each wavevector, the first 6 carry 11, 13, 4, 0, 0 and 0%, and the other 162 together 71%.", "These are the 8 modes with the largest shares of the heat on this mesh of 125 wavevectors, each with its number of equivalent wavevectors, its frequency, speed and lifetime, and their joint share: branch 1 at q = (1/5, 1/5, 1/5), ×8, 12 cm⁻¹, 1.6 km/s, 0.31 ps, 9.3%; branch 2 at q = (1/5, 1/5, 1/5), ×8, 12 cm⁻¹, 1.6 km/s, 0.31 ps, 9.3%; branch 114 at q = (3/5, 3/5, 1/5), ×24, 576 cm⁻¹, 3.5 km/s, 0.01 ps, 3.1%; branch 117 at q = (3/5, 1/5, 1/5), ×24, 658 cm⁻¹, 1.4 km/s, 0.09 ps, 3.0%; branch 114 at q = (3/5, 1/5, 1/5), ×24, 580 cm⁻¹, 3.5 km/s, 0.01 ps, 2.4%; branch 116 at q = (1, 1/5, 1/5), ×12, 656 cm⁻¹, 2.6 km/s, 0.04 ps, 2.3%; branch 120 at q = (3/5, 3/5, 1/5), ×24, 679 cm⁻¹, 1.9 km/s, 0.03 ps, 1.9%; branch 2 at q = (2/5, 2/5, 0), ×12, 20 cm⁻¹, 1.5 km/s, 0.06 ps, 1.8%. The modes nearest Γ also stand for the longer waves that the mesh misses, so their shares, and those of the lowest frequencies, depend on the mesh. The four-phonon rates are sampled at random, so the lifetime and share of a mode that is scattered mostly that way can be far off.", "It would be 4% higher without four-phonon scattering, the same with one isotope of each element, and the same by relaxation times. Tunnelling between modes gives 100% of it, or 0.70 W/(m K), which is left out of the shares of the heat above. In grains of 100 nm, whose walls scatter every phonon, it is 0.71 W/(m K), or 100% as much. That includes 0.70 W/(m K) of tunnelling, which was calculated again with the walls' scattering added to the modes' widths. Of the heat in those grains, tunnelling aside, half is carried below 511 cm⁻¹ and nine tenths below 678, and the lowest three branches carry 28%. Tunnelling isn't calculated again for the mean values without four-phonon scattering and with one isotope of each element, but is held at 0.70 W/(m K).", "By the fitted force constants, the lowest optical mode at Γ is 29 cm⁻¹, with 64% of its kinetic energy on Rb (38% on Rb1 and 26% on Rb2) and 28% on Ga (25% on Ga2); and the lowest mode of the waves that double the cell, at L, is 26 cm⁻¹, moving the atoms mostly across the wavevector, with 91% of its kinetic energy on Rb (88% on Rb2). Under 40 cm⁻¹ the fit can be off by tens of cm⁻¹, and can hide a weak instability. A mode can be low because its atoms are heavy, so these shares needn't show which atom is held most loosely.", "At 600 K its phonons are strongly damped. Heat then also shifts their frequencies, which is left out, and can change the value by a third or more. The widths and the four-phonon share may be too high, and the conductivity too low, since the crystal has stiff bonds, with phonons up to 1672 cm⁻¹, and where such bonds swing, as in a molecular ion, this method can overstate four-phonon scattering. Hydrogen's zero-point motion is large, and its effect on the force constants is left out. In our test, r²SCAN gave LiH 1.5 times its measured conductivity, and NaH 3 times a pressed pellet's.", "In its harmonic spectrum, by frozen waves, a mode at Γ or on the zone's boundary is too soft, beside the calculation's noise, to be sure of its frequency or that it's real."]}, "run_times": {"this_property": ["Drawing of randomly displaced supercells: 4 s on 4 vCPUs (AMD EPYC).", "r²SCAN single point, 30 runs: from 16 s (168 atoms, 2 k-points) to 3.4 min (280 atoms, 2×2×2 k-mesh) on 16 vCPUs (AMD EPYC), summing to 22 min.", "r²SCAN DFPT permittivity and Born charges with their ground state (56 atoms, 2×2×2 k-mesh, further k-points of its own for the field's response): 22 s on 16 vCPUs (AMD EPYC).", "phono3py and FourPhonon, phonon Boltzmann transport with three-phonon scattering and randomly sampled four-phonon processes, after a fit of force constants to given forces (56 atoms, 125 three-phonon q-points): 5.2 min on 16 vCPUs (AMD EPYC).", "Together these used 7.4 vCPU-hours."]}}